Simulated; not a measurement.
{"formula": "CrSbS2", "space_group": "P2_1/m", "property": "band gap", "method": {"name": "HSE06, without phonons or spin–orbit coupling", "program": "dft", "known_error": "In our tests HSE06 left no gap in two magnets that are measured to have one of about 1 eV or more."}, "notes": ["The calculation keeps the crystal's symmetry, so it could miss a gap that needs orbitals or charges to order, or atoms to pair.", "The remaining notes are on the crystal's structure and ground state.", "Without a U, r²SCAN can turn an insulating sulfide or selenide with moments into a metal, as r²SCAN did GaV₄S₈ in our tests, though most such metals had no gap in HSE06 either.", "r²SCAN can give a metal moments that are too large, or that the real one lacks, and can choose the wrong order."], "caution": "The crystal's structure or ground state is in some doubt; see the notes after the results.", "structure": {"cell": {"a": 5.956, "b": 3.53, "c": 8.374, "beta": 106.57}, "sites": [["Cr", "2e", 0.2434, 0.25, 0.0065], ["Sb", "2e", 0.7789, 0.25, 0.4888], ["S", "2e", 0.6542, 0.25, 0.1542], ["S", "2e", 0.8519, 0.25, 0.8313]], "relaxed_in": "r²SCAN", "starting_structure": "a calculated one from the Alexandria database"}, "values": {"band_gap_eV": 0.0}, "ground_state": {"method": "r²SCAN", "program": "dft", "energy_above_hull_meV_per_atom": 43, "band_gap_eV": 0.0, "band_gap_with_spin_orbit_eV": 0.0, "magnetic_order": "antiferromagnetic"}, "notes_on_the_results": {"notes": ["The remaining notes are on the crystal's structure and ground state.", "Against the structure on which the magnetic orders were first compared, the lowest one's relaxation strains the crystal by up to 2.5% and shifts atoms by up to 0.08 Å."]}, "run_times": {"this_property": ["HSE06 single point with band energies (16 atoms, 48 k-points, bands at 6 k-points, spin-polarised): 53 s on 16 vCPUs (AMD EPYC).", "HSE06 single point with band energies (16 atoms, 48 k-points, bands at 6 k-points, spin-polarised): 46 s on 32 vCPUs (AMD EPYC).", "PBEsol+U single point, 6 runs (16 atoms, 12 k-points, spin-polarised): 7 to 12 s each on 4 vCPUs (AMD EPYC), summing to 60 s.", "PBEsol+U search for the lowest filling of the orbitals (16 atoms, 12 k-points, spin-polarised, light settings): 21 s on 4 vCPUs (AMD EPYC).", "Together these used 44 vCPU-minutes."]}}